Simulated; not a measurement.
{"formula": "CaBi2O4", "space_group": "C2/m", "property": "point defect", "of": {"defect": "interstitial O"}, "method": {"name": "r²SCAN supercell at one k-point, searched from several starting structures in PBEsol, relaxed in VASP, given its energies by single points in our DFT code, corrected for its size, and set against HSE06's band edges", "program": "VASP 6.6.1 for the supercells' structures, with our DFT code for their energies, our DFT code for the band edges and the permittivity, and pydefect 0.10.1 for the correction", "known_error": "This sort of defect wasn't checked systematically, but donors' levels deeper than 0.1 eV were 0.4 eV from measured ones on average, and anion vacancies' 0.6 eV; formation energies were 0.5 eV off for Schottky and Frenkel pairs, nearly all in halides, and a like calculation of neutral oxygen vacancies was 0.8 eV off. All those tests but the oxygen vacancies' had VASP's energies for the supercells, and not our DFT code's. The cells weren't relaxed again in our DFT code, which would usually change the energies only slightly. A capture's relaxation and emission peak are more sensitive to that."}, "notes": ["Charges from +2 to −2 were calculated, in a supercell of 56 atoms whose images lie 9.7 Å apart. There, at one mean-value k-point, away from Γ, VASP relaxed 16 defect structures with PBEsol, and then, with r²SCAN, the best at each charge that the defect held. A relaxation stops, often at its first step in the second functional, once it is predicted to gain under 4 meV more in the first or 8 meV in the second, and that gain is counted. One that runs out of steps may have up to 50 meV left. The size correction (after Kumagai and Oba) uses a static permittivity of 7 to 43 by axis."], "caution": "Some of these results are doubtful; see the notes after them.", "structure": {"cell": {"a": 11.241, "b": 3.519, "c": 6.653, "beta": 112.82}, "sites": [["Ca", "2a", 0, 0, 0], ["Bi", "4i", 0.2131, 0, 0.7294], ["O", "4i", 0.1831, 0, 0.3236], ["O", "4i", 0.368, 0, 0.0434]], "relaxed_in": "r²SCAN", "starting_structure": "a calculated one from the Alexandria database"}, "values": {"host_band_gap_eV": 2.91, "stable_charges": [2, 0, -1, -2], "transition_levels": [{"charges": "+2/0", "above_valence_band_eV": 0.78, "below_conduction_band_eV": 2.13}, {"charges": "0/-1", "above_valence_band_eV": 1.43, "below_conduction_band_eV": 1.48}, {"charges": "-1/-2", "above_valence_band_eV": 1.52, "below_conduction_band_eV": 1.4}], "formation_energy_with_fermi_level_at_valence_band_top_eV": {"+2": 0.1, "+1": 1.2, "0": 1.67, "-1": 3.1, "-2": 4.61}, "formation_energy_with_fermi_level_in_mid_gap_eV": 1.64, "growth_for_these_energies": {"favours_the_defect": "most", "chemical_potentials_from_elements_at_0_K_eV": {"O": -1.1}, "in_equilibrium_with": ["the phases into which the crystal would decompose, in its place", "O₂ gas at 1000 K and 1 bar"]}, "opposite_growth": {"chemical_potentials_from_elements_at_0_K_eV": {"O": -2.14}, "in_equilibrium_with": ["the phases into which the crystal would decompose, in its place", "elemental Bi", "solid Bi₂O₃ from the Materials Project"], "adds_to_formation_energy_eV": 1.04}, "unpaired_electrons": {"+2": 0, "0": 0, "-1": 1, "-2": 0}, "capture_of_a_carrier": {"charge_before": 0, "captures": "electron", "zero_phonon_line_eV": 1.48, "relaxation_energy_eV": 0.65, "mean_phonon_energy_meV": 56, "huang_rhys_factor": 11.6, "classical_barrier_to_nonradiative_capture_eV": 0.26, "emission_peak_if_radiative_eV": 0.83, "emission_width_at_300_K_eV": 0.51}}, "ground_state": {"method": "r²SCAN", "program": "our DFT code", "energy_above_hull_meV_per_atom": 27, "magnetic_order": "none"}, "notes_on_the_results": {"notes": ["Aligned by the mean electrostatic potential, HSE06's valence-band top lies 0.47 eV below r²SCAN's, and its conduction-band bottom 0.25 eV above r²SCAN's, whose gap is 2.19 eV with the supercell's settings. These values leave out spin–orbit coupling, which narrows the ground state's gap by 0.07 eV. Unless it is said below, a deep level stays put while those edges move, so its depth changes by that edge's shift.", "The formation energies and levels are from single points in our DFT code with r²SCAN, at the same k-point, on the structures that VASP relaxed: the perfect cell's and the defect's at charges of +2, +1, 0, −1 and −2, and also as the trapped hole distorts it. The elements' energies are our DFT code's too, as the chemical potentials are. The structures, the spins, the orbitals that decide which states count and the relaxation that follows a capture are VASP's. So are r²SCAN's own gap and band edges above.", "The level (+2/0) takes more than one electron at once (negative U), and there the charge +1 lies 0.31 eV higher.", "At a charge of −2, it has 2 Bi at 2.21 Å and 1 Ca at 2.51 Å. At a charge of −1, with one unpaired electron and 34% of the atoms' spin on one O, it has 2 Bi at 2.24 Å and 2 Ca at 2.93 to 3.00 Å. At a charge of 0, it has 2 Bi at 2.22 Å. At a charge of +2, it has 1 O at 1.47 Å.", "These energies put the crystal 14 meV per atom above its competing phases of other formulas, which is within the functional's error, so it is taken as level with them, which narrows the chemical potentials' range or fixes them. From its element at 0 K, whatever else that would form, it costs 1.10 eV less.", "At a charge of 0 the defect can capture an electron from the conduction-band bottom, which frees 1.48 eV. The atoms then move, and give 0.65 eV to phonons, so the emission peaks at 0.83 eV. Of that relaxation, 0.32 eV is the correction for the cell's size, mostly for the ions' polarisation beyond it. The motion and its forces are only those within the cell. By the forces that set off that motion, the phonons' mean energy is 56 meV, and so the Huang–Rhys factor is 12. That makes the band 0.45 eV wide at half its height in the cold, and 0.51 eV at 300 K. The two states' parabolas cross 0.26 eV up, which is the classical barrier to capture without light. Any error in HSE06's gap passes into these energies. Stiff modes rule the phonons' mean energy, so the Huang–Rhys factor is a lower bound. In our tests in GaN, this method's emission peaks were 0.15 to 0.9 eV too low.", "O₂ is taken as no richer than at 1000 K and 1 bar, and all else is at 0 K. With the Fermi level less than 0.61 eV below the conduction-band bottom its energy is below zero, so it would form until it had pushed the Fermi level back.", "The charge −1 is stable by only 0.04 eV, which is within this method's error, so it may not be stable at all. Each charge's spin was chosen at a k-point that splits degenerate levels, and in PBEsol unless another came close there, so a higher one may be the true one. Only its likeliest places were calculated, so a lower one may have been missed. Only the nearest neighbours are listed, so longer bonds may be left out. In such a compound of Bi, HSE06's gap may be too wide as well as too narrow, and the levels' depths err with it. The edges' error also passes into the formation energies of charged states, and of those with a shallow or localised carrier.", "The remaining notes are on the crystal's structure and ground state.", "The crystal lies 27 meV per atom above another structure of this formula, one from the Materials Project in space group C2/c.", "Without spin–orbit coupling, a wide gap in r²SCAN of an oxide of Bi is typically within about 10% of the measured edge of absorption."]}, "run_times": {"this_property": ["Our DFT code, r²SCAN single point (7 atoms, 80 k-points): 6 s on 4 vCPUs (AMD EPYC).", "Our DFT code, HSE06 single point with band energies (7 atoms, 80 k-points, bands at 2 k-points): 36 s on 16 vCPUs (AMD EPYC).", "Our DFT code, r²SCAN single point with band energies (7 atoms, 225 k-points, bands at 4 k-points): 9 s on 4 vCPUs (AMD EPYC).", "Our DFT code, r²SCAN DFPT Γ-point phonons, permittivity and Born charges with their ground state (7 atoms, 120 k-points, further k-points of its own for the field's response): 20 s on 16 vCPUs (AMD EPYC).", "pydefect, finite-size charge corrections, 24 runs: 2 to 7 s each on 4 vCPUs, summing to 64 s.", "Our DFT code, r²SCAN single point, 7 runs (1 k-point): from 23 s (56 atoms) to 2.1 min (57 atoms, spin-polarised, charged cell) on 4 vCPUs (Intel Xeon), summing to 9.7 min.", "Our DFT code, r²SCAN single point with band energies (7 atoms, 225 k-points, bands at 18 k-points): 19 s on 4 vCPUs (Intel Xeon).", "Its runs, timed or not, include those on the perfect crystal, and any on an element, but not those behind its hull of competing phases."]}}